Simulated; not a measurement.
{"formula": "C9H5N3", "space_group": "P2_1/c", "property": "point defect", "of": {"defect": "O on N's site", "site": ["N", "4e", 0.2703, 0.0805, 0.1102]}, "method": {"name": "HSE06 supercell at one k-point, with the atoms held where r²SCAN+rVV10 left them after a search in PBEsol, and corrected for its size", "program": "VASP 6.6.1, with our DFT code for the band gap and the permittivities, and pydefect 0.10.1 for the correction"}, "notes": ["Only the nearest neighbours are listed, so longer bonds may be left out.", "The remaining notes are on the crystal's structure and ground state.", "In a crystal of molecules, the gap in r²SCAN+rVV10 was typically 35 to 45% narrower than by G₀W₀ in our tests."], "caution": "Some of these results are doubtful; see the notes after them.", "values": {"host_band_gap_eV": 3.13, "stable_charges": [1, 0], "further_charges_may_be_stable": true, "transition_levels": [{"charges": "+1/0", "above_valence_band_eV": 1.29, "below_conduction_band_eV": 1.84}]}, "structure": {"cell": {"a": 3.74, "b": 18.731, "c": 10.029, "beta": 92.03}, "sites": [["C", "4e", 0.0531, 0.1709, 0.4206], ["C", "4e", 0.1231, 0.1057, 0.4776], ["C", "4e", 0.1654, 0.2346, 0.4849], ["C", "4e", 0.3147, 0.1023, 0.6015], ["C", "4e", 0.3136, 0.6026, 0.6631], ["C", "4e", 0.3532, 0.233, 0.6048], ["C", "4e", 0.3509, 0.028, 0.1642], ["C", "4e", 0.4341, 0.167, 0.6653], ["C", "4e", 0.4354, 0.5389, 0.7265], ["H", "4e", 0.0303, 0.0564, 0.4315], ["H", "4e", 0.0947, 0.6743, 0.1741], ["H", "4e", 0.0989, 0.215, 0.9379], ["H", "4e", 0.1634, 0.6002, 0.5685], ["H", "4e", 0.4412, 0.2183, 0.1543], ["N", "4e", 0.2703, 0.0805, 0.1102], ["N", "4e", 0.3769, 0.6653, 0.7168], ["N", "4e", 0.3819, 0.0381, 0.6582]], "relaxed_in": "r²SCAN+rVV10", "starting_structure": "a measured one from the Crystallography Open Database"}, "ground_state": {"method": "r²SCAN+rVV10", "program": "our DFT code", "energy_above_hull_meV_per_atom": 285, "magnetic_order": "none"}, "notes_on_the_results": {"notes": ["Charges from +1 to −1 were calculated, in a supercell of 204 atoms whose images lie 10.8 Å apart. There, at one mean-value k-point, away from Γ, VASP relaxed twelve defect structures with PBEsol, and then, with r²SCAN+rVV10, the best at each charge that the defect held. A relaxation stops, often at its first step in the second functional, once it is predicted to gain under 4 meV more in the first or 8 meV in the second, and that gain is counted. One that runs out of steps may have up to 50 meV left. The size correction (after Kumagai and Oba) uses a static permittivity of 2.7 to 4.3 by axis. Of three sites it is on the one that is lowest at a charge of +1, by 0.37 and 0.52 eV in PBEsol. Its other charges were started only there, and on another site its levels may differ.", "VASP then ran HSE06 on two of the defect's structures and on the perfect cell, with the atoms held. Those are the states that were stable in r²SCAN or might become so, and the hybrid hasn't tested any other charge. The valence-band top is the perfect cell's highest level, moved by r²SCAN's step from its k-point to the true top, and the gap of 3.1 eV is HSE06's by our DFT code.", "As the Fermi level rises through the gap, the defect's charge goes from +1 to 0. (+1/0) lies 1.29 eV above the valence-band top and 1.84 eV below the conduction-band bottom. No negative state was found to be stable in the gap.", "Counting from the valence-band top, the study from r²SCAN+rVV10's energies, in the same gap, has (+1/0) at 1.25 eV.", "At a charge of +1, it has 1 C at 1.14 Å, where N had 1 C at 1.16 Å. At a charge of 0, with one unpaired electron and 42% of the atoms' spin on one N and one C, it has 1 C at 1.17 Å, where N had 1 C at 1.16 Å.", "At a charge of +1, HSE06 leaves a force of 0.9 eV/Å, net of any in the perfect cell, on an atom, so that state might gain up to some tenths of an eV by relaxing.", "At a charge of −1 the extra electrons spread widely from each of the search's usual starting structures that settled in PBEsol, whose conduction band lies too low. A DX centre isn't ruled out.", "HSE06 often makes so wide a gap too narrow, by a few tenths of an eV or, in the widest, by over 2 eV, so levels may lie further from one edge or both than is given, and one just inside the true gap may be missed."], "on_the_method": {"known_error": "Twenty donors' levels were 0.13 eV from measured ones on average, but the eight deeper than 0.1 eV were 0.3 off and the worst 1.2."}}, "run_times": {"this_property": ["Our DFT code, r²SCAN single point, 2 runs (68 atoms): 14 s (16 k-points) and 38 s (54 k-points) on 16 vCPUs (Intel Xeon).", "Our DFT code, r²SCAN single point with band energies, 3 runs (68 atoms): from 13 s (28 k-points, bands at 4 k-points) to 19 s (16 k-points, bands at 12 k-points) on 16 vCPUs, summing to 49 s.", "Our DFT code, HSE06 single point with band energies (68 atoms, 12 k-points, bands at 2 k-points): 5.1 min on 32 vCPUs (Intel Xeon).", "Our DFT code, r²SCAN DFPT Γ-point phonons, permittivity and Born charges with their ground state (68 atoms, 20 k-points, further k-points of its own for the field's response): 2.5 min on 16 vCPUs (AMD EPYC).", "pydefect, finite-size charge corrections, 13 runs: 2 to 5 s each on 4 vCPUs, summing to 43 s.", "Its runs, timed or not, include those on the perfect crystal, and the semilocal search for the defect's structures."]}}